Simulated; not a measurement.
{"formula": "Au(SeO3)Cl", "space_group": "P-1", "property": "point defect", "of": {"defect": "N on O's site", "site": ["O", "2i", 0.0864, 0.0043, 0.6831]}, "method": {"name": "HSE06 supercell at one k-point, with the atoms held where r²SCAN+rVV10 left them after a search in PBEsol, and corrected for its size", "program": "VASP 6.6.1, with our DFT code for the band gap and the permittivities, and pydefect 0.10.1 for the correction"}, "notes": ["VASP then ran HSE06 on four of the defect's structures and on the perfect cell, with the atoms held. Those are the states that were stable in r²SCAN or might become so, and the hybrid hasn't tested any other charge. The valence-band top is the perfect cell's highest level, moved by r²SCAN's step from its k-point to the true top, and the gap of 2.8 eV is HSE06's by our DFT code. These values leave out spin–orbit coupling, which hardly changes the ground state's gap.", "Only the nearest neighbours are listed, so longer bonds may be left out.", "The remaining notes are on the crystal's structure and ground state.", "In our tests on compounds of Rh, Ir, Pd, Pt or Au with oxygen or a halogen, the gap in r²SCAN+rVV10 was typically 30 to 50% narrower than HSE06's, which may itself be too wide."], "caution": "Some of these results are doubtful; see the notes after them.", "values": {"host_band_gap_eV": 2.75, "stable_charges": [0, -1], "transition_levels": [{"charges": "0/-1", "above_valence_band_eV": 2.3, "below_conduction_band_eV": 0.46}]}, "structure": {"cell": {"a": 4.171, "b": 9.725, "c": 10.543, "alpha": 80.25, "beta": 87.65, "gamma": 86.92}, "sites": [["Au", "1a", 0, 0, 0], ["Au", "1b", 0, 0, 0.5], ["Au", "2i", 0.003, 0.5801, 0.1864], ["Se", "2i", 0.2212, 0.7134, 0.8982], ["Se", "2i", 0.3072, 0.1337, 0.7263], ["Cl", "2i", 0.2719, 0.1992, 0.432], ["Cl", "2i", 0.357, 0.497, 0.654], ["O", "2i", 0.0288, 0.7628, 0.2457], ["O", "2i", 0.0864, 0.0043, 0.6831], ["O", "2i", 0.0695, 0.3982, 0.1261], ["O", "2i", 0.0886, 0.1706, 0.0699], ["O", "2i", 0.3447, 0.6468, 0.0502], ["O", "2i", 0.3766, 0.0459, 0.8788]], "relaxed_in": "r²SCAN+rVV10", "starting_structure": "a measured one from the Crystallography Open Database"}, "ground_state": {"method": "r²SCAN+rVV10", "program": "our DFT code", "energy_above_hull_meV_per_atom": 0, "magnetic_order": "none"}, "notes_on_the_results": {"notes": ["Charges from +1 to −1 were calculated, in a supercell of 72 atoms whose images lie 10.8 Å apart. There, at one mean-value k-point, away from Γ, VASP relaxed eleven defect structures with PBEsol, and then, with r²SCAN+rVV10, the best at each charge that the defect held. A relaxation stops, often at its first step in the second functional, once it is predicted to gain under 4 meV more in the first or 8 meV in the second, and that gain is counted. One that runs out of steps may have up to 50 meV left. The size correction (after Kumagai and Oba) uses a static permittivity of 4.0 to 8.3 by axis. Of three sites it is on the one that is lowest at a charge of −1, by 0.01 and 0.27 eV in PBEsol. Its other charges were started only there, and on another site its levels may differ. Of the six sites that O has, only three were calculated.", "As the Fermi level rises through the gap, the defect's charge goes from 0 to −1. (0/−1) lies 2.30 eV above the valence-band top and 0.46 eV below the conduction-band bottom. No positive state was found to be stable in the gap (though the crossing (+1/0) lies only 0.46 eV inside the valence band).", "Counting from the valence-band top, the study from r²SCAN+rVV10's energies, in the same gap, has (+1/0) at 0.08 eV; (0/−1) at 2.17 eV.", "At a charge of −1, it has 1 Se at 1.74 Å and 1 Au at 1.97 Å, where O had 1 Se at 1.73 Å and 1 Au at 1.99 Å. At a charge of 0, with one unpaired electron and 76% of the atoms' spin on one N, it has 1 Se at 1.85 Å and 1 Au at 1.95 Å, where O had 1 Se at 1.73 Å and 1 Au at 1.99 Å, and lies 0.3 Å off the site.", "At a charge of +1, HSE06 leaves a force of 1.1 eV/Å, net of any in the perfect cell, on an atom of a localised state that misses being stable by 0.46 eV, so that state might gain up to some tenths of an eV by relaxing.", "HSE06 often makes so wide a gap too narrow, by a few tenths of an eV or, in the widest, by over 2 eV, so levels may lie further from one edge or both than is given, and one just inside the true gap may be missed."], "on_the_method": {"known_error": "Only two deep acceptors' levels were checked, which were 0.06 and 0.13 eV deeper than measured."}}, "run_times": {"this_property": ["Our DFT code, r²SCAN single point (24 atoms, 24 k-points): 25 s on 4 vCPUs (AMD EPYC).", "Our DFT code, r²SCAN single point (24 atoms, 96 k-points): 20 s on 16 vCPUs (AMD EPYC).", "Our DFT code, r²SCAN single point with band energies, 3 runs (24 atoms, 24 k-points): from 13 s (bands at 30 k-points) to 21 s (bands at 109 k-points) on 16 vCPUs (AMD EPYC), summing to 54 s.", "Our DFT code, HSE06 single point with band energies (24 atoms, 24 k-points, bands at 1 k-point): 4.6 min on 16 vCPUs (Intel Xeon).", "Our DFT code, r²SCAN single point with band energies (24 atoms, 56 k-points, bands at 4 k-points): 14 s on 16 vCPUs (Intel Xeon).", "Our DFT code, r²SCAN DFPT Γ-point phonons, permittivity and Born charges with their ground state (24 atoms, 40 k-points, further k-points of its own for the field's response): 4.0 min on 16 vCPUs (Intel Xeon).", "pydefect, finite-size charge corrections, 17 runs: 2 to 3 s each on 4 vCPUs, summing to 39 s.", "Its runs, timed or not, include those on the perfect crystal, and the semilocal search for the defect's structures."]}}